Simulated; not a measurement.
{"formula": "BaCu2S2", "space_group": "I4/mmm", "property": "spin–orbit splittings at the band edges", "method": {"name": "r²SCAN with spin–orbit coupling", "program": "dft", "known_error": "In our tests on 11 semiconductors with no atom heavier than tellurium, r²SCAN's split-off energies were typically 5% under the measured ones (in Carrier and Wei, arXiv:cond-mat/0403409), while its gaps are usually too narrow, and its spin splittings have had only one test against measurement (Sakano et al., arXiv:1205.3005)."}, "notes": ["The bands, and so the gap, were made self-consistent with spin–orbit coupling, with no atom moved.", "The crystal has an inversion, which with time reversal keeps every level twofold, so no band's spins are split.", "The remaining notes are on the crystal's structure and ground state.", "A real form can lie above another if it is made at high pressure or temperature. DFT can also misrank two forms, as r²SCAN puts rutile above anatase, and hcp Co above bcc.", "r²SCAN puts Cu's and Ag's filled d levels too high, so such a compound's gap is typically 0.6 to 1.1 eV too narrow, and can close."], "structure": {"cell": {"a": 3.888, "c": 12.642}, "sites": [["Ba", "2a", 0, 0, 0], ["Cu", "4d", 0, 0.5, 0.25], ["S", "4e", 0, 0, 0.3598]], "relaxed_in": "r²SCAN", "starting_structure": "a calculated one from the Materials Project"}, "values": {"r²SCAN_gap_without_the_coupling_eV": 0.74, "r²SCAN_gap_with_the_coupling_eV": 0.73, "valence_top_at": "Γ", "conduction_bottom_at": "Γ", "valence_spin_splitting_meV": 0, "valence_spin_splitting_coefficient_α_eV_Å": 0, "conduction_spin_splitting_meV": 0, "conduction_spin_splitting_coefficient_α_eV_Å": 0}, "measured": ["Measured on BaCu2S2 (α, Pnma): band gap 2.3 eV.", "Measured on BaCu2S2 (phase not stated): band gap 2.3 eV."], "ground_state": {"method": "r²SCAN", "program": "dft", "energy_above_hull_meV_per_atom": 12, "magnetic_order": "none"}, "notes_on_the_results": {"notes": ["Without the coupling, the valence edge at Γ has three levels within 83 meV. With it, the second pair of levels there lies 8.2 meV lower than the first, and the third 86 meV lower. The closest fit to one threefold level has a split-off energy of 12 meV. That doesn't count as a value, since unrelated levels can fit so small an energy by chance.", "Without the coupling, the conduction edge isn't a threefold level that lies clear of the other bands, so it gets no split-off energy.", "The remaining notes are on the crystal's structure and ground state.", "Another structure of this formula, a measured one (COD 1521193) in space group Pnma, lies 9 meV per atom below the crystal."]}, "run_times": {"this_property": ["r²SCAN+SOC single point with band energies (5 atoms, 147 k-points, with a search for the band edges): 12 s on 16 vCPUs (AMD EPYC)."]}}